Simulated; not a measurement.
{"formula": "GaSnGe2", "space_group": "I-42d", "property": "relaxed structure and formation energy", "method": {"name": "r²SCAN", "program": "dft", "known_error": "On alloys and other crystals with few anions or none in our tests, it missed measured formation enthalpies by 0.05 eV per atom and volumes by 1.5% on average. Its competing phases and elements may have used any of our builds. Put on one zero, their energies agreed within 0.13 meV per atom in nine of ten, but about one magnetic run in fifty ended in another state."}, "notes": ["A learned potential took the relaxation's first steps, and DFT finished it. No distortion of lower symmetry was looked for, except any that an order of spins or orbitals brings, so the crystal may be unstable against one.", "The values with spin–orbit coupling rest on a further run, with no atom moved. All the others leave it out.", "The hull is built from a list of measured and predicted phases of these elements, in the same method. Most of those were relaxed by a learned potential and then loosely by DFT, which in a few left the potential's cell as it was.", "The states at the Fermi level are averaged over about 0.1 eV.", "Our list of phases has no other structure of this formula, so none was compared.", "r²SCAN puts grey tin, the reference for Sn, about 0.1 eV per atom too far below white tin, the metal (against the real difference in Mehl et al., arXiv:2010.07168). So a metal's formation energy can be about 0.1 eV too high for each Sn atom, as our fit to measured intermetallics also finds, with a wide scatter. That changes its energy above the hull only where elemental Sn is a competing phase."], "values": {"formation_energy_eV_per_atom": 0.091, "energy_above_hull_meV_per_atom": 91, "cohesive_energy_eV_per_atom": 3.37, "band_gap_eV": 0.0, "states_at_fermi_level_per_eV_per_atom": 0.48, "unenhanced_sommerfeld_coefficient_mJ_per_K2_per_mol_of_atoms": 1.13, "density_g_per_cm3": 5.37, "volume_Å3_per_atom": 25.81, "magnetic_order": "none", "formation_energy_with_spin_orbit_eV_per_atom": 0.09, "band_gap_with_spin_orbit_eV": 0.0, "states_at_fermi_level_with_spin_orbit_per_eV_per_atom": 0.46, "dimensions_of_bonding": 3, "is_polar": false, "nearest_neighbours_Å": {"Ga–Ge": 2.47, "Sn–Ge": 2.65}, "neighbours": {"Ga": "4 Ge at 2.47 Å [tetrahedron]", "Sn": "4 Ge at 2.65 Å [tetrahedron]", "Ge": "2 Ga at 2.47 Å and 2 Sn at 2.65 Å"}, "shortest_distances_of_other_pairs_Å": {"Ge–Ge": 3.97}, "lowest_mixture_of_other_formulas": [{"formula": "Ge", "share_of_atoms": 0.5}, {"formula": "Ga", "share_of_atoms": 0.25}, {"formula": "Sn", "share_of_atoms": 0.25}], "energy_above_that_mixture_meV_per_atom": 91}, "structure": {"cell": {"a": 5.91, "c": 11.824}, "sites": [["Ga", "4a", 0, 0, 0], ["Sn", "4b", 0, 0, 0.5], ["Ge", "8d", 0.2239, 0.25, 0.125]], "relaxed_in": "r²SCAN", "before_relaxation": {"source": "a calculated one from the Alexandria database", "space_group": "I-42d", "cell": {"a": 5.898, "c": 12.337}, "sites": [["Ga", "4a", 0, 0, 0], ["Sn", "4b", 0, 0, 0.5], ["Ge", "8d", 0.2234, 0.25, 0.125]]}}, "notes_on_the_results": {"notes": ["The formation energy is relative to α-Ga, grey Sn and diamond Ge.", "No lower state came from starting with parallel or opposed spins."]}, "run_times": {"relaxation_and_ground_state": ["The learned potential PET-MAD, first guess at the structure, which DFT may not use (8 atoms): 9 s on 4 vCPUs (AMD EPYC).", "r²SCAN single point, 8 runs (8 atoms): from 7 s (144 k-points, light settings) to 25 s (147 k-points, spin-polarised, light settings) on 4 vCPUs, summing to 1.9 min.", "r²SCAN single point, 3 runs (16 atoms, 72 k-points, spin-polarised, light settings): 9 to 15 s each on 16 vCPUs (AMD EPYC), summing to 38 s.", "r²SCAN relaxation (8 atoms, 200 k-points, 5 steps): 29 s on 4 vCPUs (Intel Xeon).", "r²SCAN relaxation (8 atoms, 432 k-points, 5 steps): 10 s on 16 vCPUs (AMD EPYC).", "r²SCAN single point with band energies (8 atoms, 245 k-points, bands at 105 k-points): 43 s on 4 vCPUs (Intel Xeon).", "r²SCAN single point with density of states (8 atoms, 5×5×5 k-mesh, 10×10×10 k-mesh for the density of states): 22 s on 4 vCPUs (Intel Xeon).", "r²SCAN+SOC single point with density of states (8 atoms, 5×5×5 k-mesh, 10×10×10 k-mesh for the density of states): 20 s on 16 vCPUs (AMD EPYC).", "Together these used 33 vCPU-minutes."]}}